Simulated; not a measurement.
{"formula": "KNa2GaO3", "space_group": "Pnma", "property": "orbital make-up of the electronic states", "method": {"name": "r²SCAN, with Löwdin's projections of the states", "program": "our DFT code", "known_error": "In our tests on 61 crystals, our DFT code and VASP agreed within 0.05 eV on a centre and 1 point on a share nine times in ten, but another choice of orbitals often changes a share by 10 to 60% of itself, and typically moves a centre by 0.1 eV, or by 0.3 for an early metal's d and 0.7 for a metal's p."}, "notes": ["Our DFT code projects the states on free atoms' orbitals, made orthogonal by Löwdin's method, and our own script averages over energy, so counts and shares are approximate.", "A shell's centre is the mean energy of the middle 80% of its filled states, over all its element's atoms, and its marks are the means around their 10% and 90% points. Its count includes its share of the bonds, so a formally empty shell has one too.", "What a shell has below the lowest energy that is counted, as in the 2s bands of N, O and F, is left out, so its count can be short.", "Energies are from the valence-band top, and states are counted down to −12 eV, or −17 for K 3p and Ga 4s. A shell may have gaps between its marks, so its centre is a mean and needn't be a level. Weight in a distant band can pull a mark far out, and the centre too.", "The shares of the highest filled and the lowest empty state are means over any states that are degenerate with them. Those within 0.3 eV can differ, since a flatter band nearby can outweigh that state.", "The remaining notes are on the crystal's structure and ground state.", "The gap in r²SCAN is typically 20 to 30% too narrow, by our tests."], "caution": "Some of these results are doubtful; see the notes after them.", "values": {"filled_shells": {"K 3p": {"electrons_per_atom": 5.9, "centre_eV": -12.41, "lower_mark_eV": -12.7, "upper_mark_eV": -12.1}, "Ga 4s": {"electrons_per_atom": 0.6, "centre_eV": -6.1, "lower_mark_eV": -16.4, "upper_mark_eV": -2.8}, "Ga 4p": {"electrons_per_atom": 0.9, "centre_eV": -2.43, "lower_mark_eV": -4.2, "upper_mark_eV": -1.2}, "O 2p": {"electrons_per_atom": 5.2, "centre_eV": -1.13, "lower_mark_eV": -3.4, "upper_mark_eV": -0.2}}, "shares_within_0.3_eV_of_the_valence_band_top_percent": {"O 2p": 96, "the rest": 3}, "shares_within_0.3_eV_of_the_conduction_band_bottom_percent": {"O 2p": 7, "Ga 4s": 6, "the rest": 86}, "shares_of_the_highest_filled_state_percent": {"O 2p": 98, "the rest": 2}, "shares_of_the_lowest_empty_state_percent": {"Ga 4s": 6, "O 2p": 3, "the rest": 90}}, "structure": {"cell": {"a": 6.486, "b": 6.131, "c": 10.15}, "sites": [["K", "4c", 0.1592, 0.25, 0.4653], ["Na", "8d", 0.0108, 0.0095, 0.769], ["Ga", "4c", 0.169, 0.25, 0.0103], ["O", "4a", 0, 0, 0], ["O", "4c", 0.2799, 0.25, 0.1753], ["O", "4c", 0.3289, 0.25, 0.8623]], "relaxed_in": "r²SCAN", "starting_structure": "a calculated one from the Materials Project"}, "ground_state": {"method": "r²SCAN", "program": "our DFT code", "energy_above_hull_meV_per_atom": 0, "magnetic_order": "none"}, "notes_on_the_results": {"notes": ["The highest energy at which K 3p holds most of the states is −12.11 eV, and the next band begins 0.05 eV above that.", "The rest of the states lies in shells that aren't named, such as most elements' outer s, or in no orbital, as between the atoms. At the conduction-band bottom it is so large that the named shells are a poor description. Most metals' empty p shells aren't projected on, so their neighbours' counts and shares take in part of that weight."]}, "run_times": {"this_property": ["Our DFT code, r²SCAN single point with density of states (28 atoms, 48 k-points, 486-point k-mesh for the density of states): 35 s on 16 vCPUs (AMD EPYC)."]}}